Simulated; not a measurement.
{"formula": "HfAl2", "space_group": "P6_3/mmc", "property": "relaxed structure and ground state", "method": {"name": "r²SCANh", "program": "dft", "in_general": "The crystal is relaxed with density functional theory in a plane-wave PAW code, using r²SCANh, a hybrid of r²SCAN with a tenth of exact exchange, with spin. DFT starts from a learned potential's guess (PET-MAD or PET-OMat) where that lies near the starting structure, and from the starting structure too where the guess goes far. A few collinear magnetic orders are tried wherever a moment survives, and the relaxation keeps the starting symmetry unless such an order lowers it. All this is at 0 K, for perfectly ordered crystals, without zero-point energy, spin–orbit coupling, a Hubbard U or long-range dispersion forces. Here r²SCAN relaxes each crystal first and searches its magnetic orders. r²SCANh then relaxes it again on a coarser k-mesh, and its energy is corrected to the usual mesh by the change that r²SCAN shows between the two. That leaves an error of about 2 meV per atom in an insulator, and up to 20 in a metal. Where both functionals give a crystal no moments and a gap of over 0.15 eV, and r²SCAN shows that the coarser mesh displaces its structure, that is corrected in the same way."}, "notes": ["r²SCANh began from r²SCAN's result, and ran on a coarser k-mesh. Its energy is corrected to the usual mesh by the change that r²SCAN shows between the two, which in a metal leaves it uncertain by 5 to 20 meV per atom."], "values": {"volume_Å3_per_atom": 17.07, "density_g_per_cm3": 7.54, "formation_energy_eV_per_atom": -0.534, "band_gap_eV": 0.0, "magnetic_order": "none"}, "structure": {"cell": {"a": 5.234, "c": 8.634}, "sites": [["Hf", "4f", "1/3", "2/3", 0.065], ["Al", "2a", 0, 0, 0], ["Al", "6h", 0.829, 0.658, 0.25]], "relaxed_in": "r²SCANh", "starting_structure": "a calculated one from the Materials Project", "before_relaxation": {"space_group": "P6_3/mmc", "cell": {"a": 5.221, "c": 8.656}, "sites": [["Hf", "4f", "1/3", "2/3", 0.0648], ["Al", "2a", 0, 0, 0], ["Al", "6h", 0.8293, 0.6586, 0.25]]}}, "notes_on_the_results": {"notes": ["Relaxed HfAl₂: space group P6_3/mmc, 12 atoms in the primitive cell, 17.07 Å³ per atom, 7.54 g/cm³", "Neighbours: Hf has 12 Al (9 at 3.07 and 3 at 3.09 Å) and 4 Hf (1 at 3.19 and 3 at 3.22 Å). Al1 has 6 Al at 2.66 Å and 6 Hf at 3.07 Å [icosahedron]. Al2 has 6 Al (2 at 2.55, 2 at 2.66 and 2 at 2.69 Å) and 6 Hf (4 at 3.07 and 2 at 3.09 Å) [icosahedron].", "Formation energy: −0.534 eV per atom, from hcp Hf (space group P6_3/mmc) and fcc Al (space group Fm-3m).", "Magnetism: no moments. No lower state with moments came from a search in r²SCAN.", "r²SCAN had relaxed the crystal to 17.08 Å³ per atom.", "Band gap (r²SCANh): none, so it is a metal."]}, "run_times": {"this_calculation": ["r²SCAN single point, 6 runs (12 atoms): from 6 s (196 k-points, spin-polarised, light settings) to 23 s (600 k-points) on 4 vCPUs, summing to 67 s.", "r²SCAN single point (12 atoms, 600 k-points): 4 s on 16 vCPUs (AMD EPYC).", "r²SCAN relaxation (12 atoms, 245 k-points, 5 steps): 3 s on one H100 GPU.", "r²SCANh relaxation (12 atoms, 75 k-points, 4 steps): 78 s on 16 vCPUs (AMD EPYC).", "Together these used 26 vCPU-minutes and 3 s of an H100."]}}